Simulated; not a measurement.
{"formula": "Y4C7", "space_group": "P2_1/c", "property": "Seebeck coefficient against doping and temperature", "of": {"carriers": "electrons"}, "method": {"name": "Boltzmann equation at a constant relaxation time, on HSE06's bands with spin–orbit coupling, as our own script fitted them to its levels and r²SCAN's", "program": "The DFT code and BoltzTraP2 26.3.1", "known_error": "In our tests on five undoped semimetals at 300 K, it had the wrong sign in two, and missed the measured coefficients by 8 to 79 μV/K, while it gave another, Fe₂VAl, a false gap of about 1 eV. In our tests on 16 doped crystals with gaps under 1 eV in r²SCAN, it missed 66 measured coefficients by 20 μV/K in the median, and nine in ten by under 70. Our checks add no k-points between the lines that a note describes, so a value can occasionally be off by several times what they show, above all where many bands cross near an edge, as in a supercell."}, "notes": ["The undoped values hang on the gap, and the coefficient above all on the assumption that electrons and holes have the same relaxation time. At 300 K they hold only for a perfect crystal, since a real one's defects can outnumber so few carriers.", "Each mass is that of one parabolic band with as many electrons and the same conductivity or Seebeck coefficient. Those are of the electrons alone, and count the undoped crystal's own among them.", "The values without an axis are for grains of all orientations side by side. In so low a symmetry the axes are the conductivity's principal ones, which are found anew at each doping and temperature.", "While one sign of carrier conducts, the coefficient depends on how the relaxation time changes with energy, and not on its length. The second set of values has scattering in proportion to the density of states, which in doped crystals missed measurements by more, nearly always falling short, and sometimes had the wrong sign.", "Doping only moves the Fermi level in the static crystal's bands, which is crude at 10²¹ per cm³. Phonon drag and polarons are left out, and whether the crystal can be so doped or so heated isn't calculated."], "caution": "Some of these results are doubtful; see the notes after them.", "structure": {"cell": {"a": 3.713, "b": 13.709, "c": 6.472, "beta": 104.62}, "sites": [["Y", "4e", 0.0544, 0.1632, 0.1604], ["Y", "4e", 0.3676, 0.0553, 0.7397], ["C", "2a", 0, 0, 0], ["C", "4e", 0.2665, 0.6048, 0.0495], ["C", "4e", 0.3803, 0.6964, 0.0472], ["C", "4e", 0.4676, 0.2162, 0.9239]], "relaxed_in": "r²SCAN", "starting_structure": "a calculated one from the Materials Project"}, "values": {"net_doping_per_cm3": [1e+18, 1e+19, 1e+20, 1e+21], "seebeck_coefficient_microvolt_per_K": {"300 K": [-379, -192, -59, null], "600 K": [-212, -270, -111, null], "900 K": [-81, -208, -153, null]}, "seebeck_coefficient_with_scattering_by_density_of_states_microvolt_per_K": {"300 K": [-329, -147, -33, null], "600 K": [-241, -221, -69, null], "900 K": [-137, -196, -99, null]}, "seebeck_coefficient_by_axis_microvolt_per_K": {"best conducting": {"300 K": [-377, -190, -57, null], "600 K": [-298, -270, -107, null], "900 K": [-186, -250, -148, null]}, "second": {"300 K": [-384, -197, -63, null], "600 K": [-42, -268, -117, null], "900 K": [70, -120, -160, null]}, "third": {"300 K": [null, null, null, null], "600 K": [null, null, null, null], "900 K": [null, null, null, null]}}, "conductivity_over_relaxation_time_1e18_per_ohm_m_s": {"300 K": [0.11, 1.1, 9.3, null], "600 K": [0.22, 1.0, 9.0, null], "900 K": [0.97, 1.4, 8.5, null]}, "conductivity_over_relaxation_time_by_axis_1e18_per_ohm_m_s": {"best conducting": {"300 K": [0.24, 2.3, 20, null], "600 K": [0.43, 2.1, 19, null], "900 K": [1.7, 2.7, 17, null]}, "second": {"300 K": [0.078, 0.77, 7.2, null], "600 K": [0.21, 0.76, 7.0, null], "900 K": [1.1, 1.2, 6.8, null]}, "third": {"300 K": [null, null, null, null], "600 K": [null, null, null, null], "900 K": [null, null, null, null]}}, "undoped_seebeck_coefficient_microvolt_per_K": {"300 K": -139, "600 K": -72, "900 K": -59}, "undoped_seebeck_coefficient_with_scattering_by_density_of_states_microvolt_per_K": {"300 K": -284, "600 K": -152, "900 K": -123}, "undoped_seebeck_coefficient_by_axis_microvolt_per_K": {"best conducting": {"300 K": -341, "600 K": -209, "900 K": -170}, "second": {"300 K": 188, "600 K": 131, "900 K": 94}, "third": {"300 K": null, "600 K": null, "900 K": null}}, "undoped_conductivity_over_relaxation_time_1e18_per_ohm_m_s": {"300 K": 0.003, "600 K": 0.19, "900 K": 0.95}, "undoped_conductivity_over_relaxation_time_by_axis_1e18_per_ohm_m_s": {"best conducting": {"300 K": 0.0054, "600 K": 0.33, "900 K": 1.6}, "second": {"300 K": 0.0033, "600 K": 0.21, "900 K": 1.1}, "third": {"300 K": null, "600 K": null, "900 K": null}}, "undoped_carriers_of_each_sign_per_cm3": {"300 K": 1.6e+16, "600 K": 1.1e+18, "900 K": 6.2e+18}, "fermi_level_above_the_conduction_band_bottom_eV": {"300 K": [-0.05, 0.02, 0.17, null], "600 K": [-0.13, -0.03, 0.15, null], "900 K": [-0.13, -0.08, 0.13, null]}, "conductivity_mass_in_electron_masses": {"300 K": [0.25, 0.26, 0.3, null], "600 K": [0.28, 0.28, 0.31, null], "900 K": [0.31, 0.31, 0.33, null]}, "seebeck_mass_in_electron_masses": {"300 K": [0.41, 0.41, 0.43, null], "600 K": [0.42, 0.43, 0.44, null], "900 K": [0.44, 0.44, 0.46, null]}, "highest_power_factor_over_relaxation_time_1e10_W_per_m_K2_s": {"300 K": 4.3, "600 K": null, "900 K": 23}, "doping_at_that_power_factor_per_cm3": {"300 K": 2e+19, "600 K": null, "900 K": 7e+20}, "seebeck_coefficient_at_that_power_factor_microvolt_per_K": {"300 K": -136, "600 K": null, "900 K": -72}, "with_a_coefficient_of_at_least_100_microvolt_per_K": {"highest_power_factor_over_relaxation_time_1e10_W_per_m_K2_s": {"900 K": 20}, "doping_at_that_power_factor_per_cm3": {"900 K": 2e+20}, "seebeck_coefficient_at_that_power_factor_microvolt_per_K": {"900 K": -126}}, "gap_of_these_bands_eV": 0.33}, "ground_state": {"method": "r²SCAN", "program": "dft", "energy_above_hull_meV_per_atom": 0, "magnetic_order": "none"}, "notes_on_the_results": {"notes": ["The bands are r²SCAN's, corrected by a fit to HSE06's own levels at 37 k-points. Near the edges the fit misses a point that is left out of it by about 5 meV, on average.", "The bands have a gap of 0.33 eV, against a gap of 0.05 eV in r²SCAN with spin–orbit coupling. HSE06 was made self-consistent on a thin k-mesh, which can widen a narrow gap by about 0.05 eV.", "The sums count the calculated bands' states within 1.2 eV of the band edges, with BoltzTraP2's limit on the Fermi function's argument (fd._FD_XMAX) set to 60. For the second set, our script finds the mean squared velocity at each energy in bins of 0.005 meV, on up to eight randomly shifted k-meshes.", "BoltzTraP2 interpolated the bands from 2,278 k-points that symmetry leaves distinct, and misses further points near the edges by about 1 meV. The crystal's lattice planes lie up to 13.7 Å apart, so each k-point near a band edge was put on a line of 16 across the zone, at right angles to those planes. As a check, the sums were repeated with lines of half as many, and with a Fourier series that is smoother from one line to the next, each time with other random shifts. That changes the given tables of Seebeck coefficients and conductivities by 5% or less, with a coefficient's size taken as at least 86 μV/K and at most 500. Any that it changes by over 5%, or doesn't give, is null, as is an axis's coefficient wherever its conductivity is. So is any mass or power factor that rests on one, or itself changes by over 10%, or whose best doping isn't settled.", "If the real crystal has a gap, even HSE06 may leave it too narrow or closed, since the structure was relaxed without one, which can move the bonds that set it.", "The undoped crystal's own electrons and holes change the coefficient by 10 μV/K or more up to 10¹⁸ per cm³ at 600 K and up to 10¹⁹ at 900 K, and the second set's often at heavier doping and lower temperature too. Those values hang on the gap, and on giving electrons and holes the same relaxation time.", "A Seebeck coefficient is also null where the Fermi level would lie over 0.5 eV beyond the gap, which wasn't calculated.", "The highest power factor is sought among the dopings of 10¹⁷ to 10²¹ per cm³ that give the coefficient the carriers' own sign, and leave the Fermi level within 0.5 eV of the gap. At 900 K it is still rising at one of those limits. At 900 K its coefficient is under 100 μV/K in size, so the carriers' own conduction of heat would leave a poor thermoelectric.", "The remaining notes are on the crystal's structure and ground state.", "The ground state's bands, in r²SCAN, touch or overlap only slightly, and that functional can close a real gap."]}, "run_times": {"this_property": ["r²SCAN+SOC single point with band energies, 28 runs (22 atoms, 160 k-points): from 80 s (bands at 4 k-points) to 12 min (bands at 104 k-points) on 16 vCPUs, summing to 2.8 h.", "Gaussian-process model of a hybrid's correction to the bands, 3 runs: 2 to 3 s each on 4 vCPUs (AMD EPYC), summing to 8 s.", "HSE06+SOC single point with band energies, 2 runs (22 atoms, 12 k-points, light settings): 11 min (bands at 12 k-points) and 15 min (bands at 18 k-points) on 16 vCPUs (AMD EPYC).", "BoltzTraP2, band interpolation and Boltzmann transport, 3 runs (22 atoms, 8 bands): from 40 s (1,474 irreducible k-points) to 71 s (2,278 irreducible k-points) on 4 vCPUs (AMD EPYC), summing to 2.6 min.", "Together these used 52 vCPU-hours."]}}